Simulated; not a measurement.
{"defect": "a vacancy of Ge", "place": "1.7 Å into the Si₀.₇₅Ge₀.₂₅ from interface 4, the lower (001) face of Si₀.₇₅Ge₀.₂₅ under SiO₂", "stack": "HfO₂/SiO₂ on Si₀.₇₅Ge₀.₂₅(001)", "series": ["the Ge vacancy in a stack of HfO₂/SiO₂ on Si₀.₇₅Ge₀.₂₅(001), by its depth at interface 4, the lower (001) face of Si₀.₇₅Ge₀.₂₅ under SiO₂"], "model": "The clean cell has 289 atoms and is 10.9 × 10.9 Å in the plane. It repeats 16 Å of Si₀.₇₅Ge₀.₂₅, 6 Å of amorphous SiO₂, 10 Å of amorphous HfO₂ and 6 Å of amorphous SiO₂, with no vacuum. The cell is a periodic stack of 16 Å of Si₀.₇₅Ge₀.₂₅(001), at Si's r²SCAN lattice in the plane, and 10 Å of amorphous HfO₂, of about 9.5 g/cm³, with 6 Å of amorphous SiO₂ between them on each side. The alloy is ordered, and its outermost plane on each face is all Si. The channel's two faces have 24 Si–O and 4 Si–H bonds, and 2 Si–Si between their own atoms. The film has just enough oxygen to close every shell. The learned potentials NEP89 and PET-MAD melted the film and cooled it over about 160 ps, with restraints that kept the faces' chosen bonds, the layers and a small dipole, and kept it from crystallising. It was chosen from several such quenches for a clean gap and a weak field in the channel, in r²SCAN, as HfO₂/SiO₂ on Si(001), whose elements were then changed. r²SCAN made and undid 12 defects in it, to let it settle, and relaxed its atoms and its period. A real interface has many local structures, and this is only one model.", "method": "Plane-wave PAW DFT in our DFT code, with waves that fade out about a cutoff of 510 eV and end at 561, the one k-point (¼, ¼, ¼) and 0.01 eV of Gaussian smearing. The meta-GGA r²SCAN and the screened hybrid HSE06 each relaxed all the atoms, at a fixed lattice. The learned potential PET-MAD, which knows no charge, relaxed 80 starts near this site and proposed 27 forms. Rough neutral single points, and then the relaxed states' orbitals, suggested which charges could be stable with the Fermi level between about -1.6 and 2.5 eV on HSE06's scale below. No charge past ±4 was tried, nor past ±2 in a cell that differs from the clean one only by an O atom or an added H. r²SCAN relaxed the likeliest forms, and some that were built by rule, with the charge +4, +3, +2, +1, 0, −1, −2, −3 or −4. In each charge that it held, it also relaxed any new form among the lowest two that another learned potential found from those forms and 32 or more distortions. That search had two rounds, whose starts and forms are counted together, repeats included. The second had more and other distortions, and handed up to twice as many forms to r²SCAN. HSE06 relaxed the lowest of them and further starts, with the charge +2, +1, 0, −1 or −2. Each charge's lowest state was then solved again, in every functional, with a free spin and a search for lower electronic states. A charge counts only if it stays at the defect. Its periodic images are removed by this study's own solution of Komsa and Pasquarello's model, with a Gaussian charge and a fitted dipole between layers of calculated permittivity, lined up at the far atoms. As a check, HSE06 relaxed each state again in a cell of twice the area, without that search. A layer's band edges are calculated apart, in the same functional on a k-mesh, and lined up by the potential at its inner atoms. They are the bulk material's, and lack a thin layer's confinement, though a monolayer's are those of the lone sheet. A crystal's have r²SCAN's shift from spin–orbit coupling, which nothing else has, and a glass's lie in the tails of its bands. No energy has vibrations or temperature.", "known_errors": "Against 10 measured levels of dangling bonds at Si and SiC under SiO₂, HSE06 was 0.58 eV off on average (28% of the gap). That failed our check, as it did no better between like cases than predicting no change. On Si its +1/0 levels were on average 0.31 eV too low (28%), and its 0/−1 levels 0.13 eV too high (12%). On SiC those of a C adatom over a second-layer C, which may not be the measured centre, were 2.01 eV too high (62%). Against 46 measured levels of main-group defects in bulk crystals, placed in the middle of such stacks' channels, HSE06 gave a value for 43, and was 0.13 eV off on average (7% of the gap). That missed our marks, but beat predicting no change between like cases. Against 24 measured levels of transition metals placed likewise, HSE06 was 0.18 eV off on average (13% of the gap). That passed our check. Against 9 measured levels in insulators, which are less surely assigned, HSE06 gave a value for 7, and was 0.54 eV off on average (8% of the insulator's calculated gap), mostly too low. That missed our marks, but beat predicting no change between like cases. Against 36 measured valence offsets at insulators, HSE06 was 0.73 eV off on average (36% of their size), mostly too low. That missed our marks, but beat predicting no change between like cases. HSE06's isotropic hyperfine couplings were a median of 22% from 9 measured ones. That missed our marks, but beat predicting no change between like cases. This stack's HSE06 barrier for holes from amorphous HfO₂ into amorphous SiO₂, as a mean over its interfaces, is 0.54 eV (53%) under the median of 2 laboratories' measurements. A 4×4 k-mesh moved r²SCAN's formation energies of seven defects by up to 0.03 eV (about 1%) in a stack on Si that is 12 Å wide, and a Si vacancy's by 0.18 eV (about 5%) in one of 11 Å. The search for forms had one round unless the method says two, and it can miss a lower one, above all in a glass. After one round, a harder search put some charge over 0.1 eV lower in r²SCAN in 18 of 70 random defects, by 0.55 eV on average (19% of those formation energies) and up to 1.3. After two, a third round did so in 8 of 50 others, by 0.47 eV on average (23% of those formation energies) and up to 1.0. A state with fewer than two unpaired electrons had our DFT code's light search for lower electronic states, and its standard one lowered none of 180 such states. In 139 defects, VASP's r²SCAN levels on the same structures differed by 0.02 eV on average (0.8% of the first layer's HSE06 gap).", "notes": ["In HSE06's charge +2, +1 and −2 a neighbouring Si has moved into the vacant site and left its own, which makes another defect. So a level between such a charge and another joins two different defects.", "In HSE06 these atoms have left their sites in the clean stack, by up to 2.8 Å: in charge 0 and −1, O110. The energies and levels of such a charge include that rearrangement.", "In HSE06's charge +2 the defect's rebonding has left Ge15 short of a bond, about 4 Å away and 1.9 Å into the Si₀.₇₅Ge₀.₂₅ from interface 4, the lower (001) face of Si₀.₇₅Ge₀.₂₅ under SiO₂. A carrier on such an atom counts as staying at the defect, but the place given and the model of the images don't follow it there. ", "In HSE06's charge 0 and −1 one of the stack's own H atoms has left its bond (Si4–H114), which makes another defect. Its energy and levels include that reaction.", "A cell of twice the area moves HSE06's energy of charge +2 by +0.21 eV, so the values aren't converged to better than that.", "At a level outside the gap of Si₀.₇₅Ge₀.₂₅, one of the two charges would in time give its carrier to those bands. It stays at the defect here, since this thin cell's gap is wider or its own atoms hold it."], "conventions": "Edges, levels and orbitals count from each functional's own valence edge of Si₀.₇₅Ge₀.₂₅, where that layer comes nearest to the defect. A formation energy has the Fermi level there, and exchanges atoms with Ge. A solid element has its r²SCAN structure, a dense k-mesh, and no spin unless it's Cr, Mn, Fe, Co or Ni. Atoms keep their numbers in the clean stack. The near atoms' places count from the defect's centre, with z across the layers. Each is at its periodic image nearest that, so a bond may cross the cell's edge. An IAO charge is an atom's charge in our DFT code's intrinsic atomic orbitals. A distortion includes any shift of whole layers against each other, which so small a cell can exaggerate.", "the_site_in_the_clean_stack_in_HSE06": {"atoms": [{"atom": "Ge10", "bonds_angstrom": ["Si 2.356", "Si 2.402", "Si 2.414", "Si 2.417"], "bond_angles_degrees": [102.4, 102.6, 108.3, 110.5, 115.8, 117.2], "iao_charge": -0.21}], "distances_between_its_neighbours_angstrom": [3.71, 3.77, 3.9, 3.92, 4.07, 4.08]}, "band_edges_eV": {"HSE06": {"Si₀.₇₅Ge₀.₂₅": {"valence": 0.0, "conduction": 0.91}, "amorphous HfO₂": {"valence": -3.5, "conduction": 2.06}, "amorphous SiO₂": {"valence": -4.07, "conduction": 3.41}}, "HISS": {"Si₀.₇₅Ge₀.₂₅": {"valence": 0.0, "conduction": 1.17}, "amorphous HfO₂": {"valence": -3.93, "conduction": 2.42}, "amorphous SiO₂": {"valence": -4.61, "conduction": 3.94}}, "TASK": {"Si₀.₇₅Ge₀.₂₅": {"valence": 0.0, "conduction": 0.84}, "amorphous HfO₂": {"valence": -3.24, "conduction": 2.07}, "amorphous SiO₂": {"valence": -3.85, "conduction": 4.64}}, "r²SCAN": {"Si₀.₇₅Ge₀.₂₅": {"valence": 0.0, "conduction": 0.57}, "amorphous HfO₂": {"valence": -2.98, "conduction": 1.46}, "amorphous SiO₂": {"valence": -3.46, "conduction": 2.91}}, "G₀W₀ from HSE06, in the bulk crystal, on HSE06's scale, with no like correction to the defect's levels": {"known_error": "G₀W₀'s edges aren't shown to be better than the hybrids'. It has no vertex terms or vibrations, its gap of Si is 1.41 eV, or 26% over the 1.12 measured at room temperature, and a start from r²SCAN made seven crystals' gaps 6 to 15% narrower.", "Si₀.₇₅Ge₀.₂₅": {"valence": -0.55, "conduction": 0.63}}}, "lowest held charges as the Fermi level rises through the gap of Si₀.₇₅Ge₀.₂₅": {"HSE06": ["0"], "HISS": ["0"], "TASK": ["0"], "r²SCAN": ["0"]}, "charge_transition_levels": [{"charges": "+2/+1", "eV": {"HSE06": -0.24, "HISS": -0.29}, "against Si₀.₇₅Ge₀.₂₅": {"under the valence edge": ["HSE06", "HISS"]}, "in_HSE06": {"both_charges_can_be_the_lowest": false, "from the edges of Si₀.₇₅Ge₀.₂₅, eV": {"over_valence": -0.24, "under_conduction": 1.15}, "from the edges of amorphous HfO₂, eV": {"over_valence": 3.26, "under_conduction": 2.3}, "from the edges of amorphous SiO₂, eV": {"over_valence": 3.83, "under_conduction": 3.65}, "at the fixed atoms of charge +2": {"vertical_level_eV": -0.1, "relaxation_energy_eV": 0.14}, "eV in a cell of twice the area": -0.36}}, {"charges": "+2/0", "eV": {"HSE06": -0.64, "HISS": -0.6}, "against Si₀.₇₅Ge₀.₂₅": {"under the valence edge": ["HSE06", "HISS"]}, "in_HSE06": {"both_charges_can_be_the_lowest": true, "mass_weighted_distortion_angstrom_root_u": 12.1, "note": "The two charges differ in their bonds, so the distortion and any relaxation energy include that rebonding, which may have a barrier.", "from the edges of Si₀.₇₅Ge₀.₂₅, eV": {"over_valence": -0.64, "under_conduction": 1.56}, "from the edges of amorphous HfO₂, eV": {"over_valence": 2.86, "under_conduction": 2.7}, "from the edges of amorphous SiO₂, eV": {"over_valence": 3.42, "under_conduction": 4.05}, "eV in a cell of twice the area": -0.71}}, {"charges": "+1/0", "eV": {"HSE06": -1.05, "HISS": -0.92, "TASK": -1.42, "r²SCAN": -1.13}, "against Si₀.₇₅Ge₀.₂₅": {"under the valence edge": ["HSE06", "HISS", "TASK", "r²SCAN"]}, "in_HSE06": {"both_charges_can_be_the_lowest": false, "mass_weighted_distortion_angstrom_root_u": 10.8, "note": "The two charges differ in their bonds, so the distortion and any relaxation energy include that rebonding, which may have a barrier.", "from the edges of Si₀.₇₅Ge₀.₂₅, eV": {"over_valence": -1.05, "under_conduction": 1.96}, "from the edges of amorphous HfO₂, eV": {"over_valence": 2.45, "under_conduction": 3.1}, "from the edges of amorphous SiO₂, eV": {"over_valence": 3.02, "under_conduction": 4.45}, "at the fixed atoms of charge +1": {"vertical_level_eV": 0.47, "relaxation_energy_eV": 1.52}, "eV in a cell of twice the area": -1.07}}, {"charges": "0/−1", "eV": {"HSE06": 1.28, "HISS": 1.56, "TASK": 1.24, "r²SCAN": 0.95}, "against Si₀.₇₅Ge₀.₂₅": {"over the conduction edge": ["HSE06", "HISS", "TASK", "r²SCAN"]}, "in_HSE06": {"both_charges_can_be_the_lowest": false, "mass_weighted_distortion_angstrom_root_u": 3.8, "that without the shift of the whole Si₀.₇₅Ge₀.₂₅ against the rest": 3.3, "note": "The two charges differ in their bonds, so the distortion and any relaxation energy include that rebonding, which may have a barrier.", "from the edges of Si₀.₇₅Ge₀.₂₅, eV": {"over_valence": 1.28, "under_conduction": -0.36}, "from the edges of amorphous HfO₂, eV": {"over_valence": 4.77, "under_conduction": 0.78}, "from the edges of amorphous SiO₂, eV": {"over_valence": 5.34, "under_conduction": 2.13}, "at the fixed atoms of charge −1": {"vertical_level_eV": 0.83, "relaxation_energy_eV": 0.45}, "eV in a cell of twice the area": 1.31}}, {"charges": "0/−2", "eV": {"HSE06": 1.24, "HISS": 1.56, "TASK": 1.08, "r²SCAN": 0.96}, "against Si₀.₇₅Ge₀.₂₅": {"over the conduction edge": ["HSE06", "HISS", "TASK", "r²SCAN"]}, "in_HSE06": {"both_charges_can_be_the_lowest": true, "mass_weighted_distortion_angstrom_root_u": 10.9, "note": "The two charges differ in their bonds, so the distortion and any relaxation energy include that rebonding, which may have a barrier.", "from the edges of Si₀.₇₅Ge₀.₂₅, eV": {"over_valence": 1.24, "under_conduction": -0.33}, "from the edges of amorphous HfO₂, eV": {"over_valence": 4.74, "under_conduction": 0.82}, "from the edges of amorphous SiO₂, eV": {"over_valence": 5.31, "under_conduction": 2.17}, "eV in a cell of twice the area": 1.25}}, {"charges": "−1/−2", "eV": {"HSE06": 1.2, "HISS": 1.55, "TASK": 0.91, "r²SCAN": 0.97}, "against Si₀.₇₅Ge₀.₂₅": {"over the conduction edge": ["HSE06", "HISS", "TASK", "r²SCAN"]}, "in_HSE06": {"both_charges_can_be_the_lowest": false, "mass_weighted_distortion_angstrom_root_u": 10.9, "note": "The two charges differ in their bonds, so the distortion and any relaxation energy include that rebonding, which may have a barrier.", "from the edges of Si₀.₇₅Ge₀.₂₅, eV": {"over_valence": 1.2, "under_conduction": -0.29}, "from the edges of amorphous HfO₂, eV": {"over_valence": 4.7, "under_conduction": 0.85}, "from the edges of amorphous SiO₂, eV": {"over_valence": 5.27, "under_conduction": 2.2}, "at the fixed atoms of charge −2": {"vertical_level_eV": 0.52, "relaxation_energy_eV": 0.68}, "eV in a cell of twice the area": 1.18}}], "U = E(q+1) + E(q−1) − 2E(q), in eV, by q": {"+1": {"HSE06": -0.81, "HISS": -0.63}, "0": {"HSE06": 2.32, "HISS": 2.48, "TASK": 2.65, "r²SCAN": 2.08}, "−1": {"HSE06": -0.07, "HISS": -0.01, "TASK": -0.32, "r²SCAN": 0.02}}, "charge_states": [{"charge": "+2", "formation_energy_eV": {"HSE06": 2.35, "HISS": 2.53}, "in_HSE06": {"net_spin_moment_mu_B": 0, "atoms": [{"atom": "Si4", "bonds_angstrom": {"O110": 1.657, "H114": 1.728, "Si19": 2.314, "Si1": 2.486}, "bond_angles_degrees": [88.5, 100.2, 102.0, 112.2, 119.8, 130.3], "iao_charge": 0.69, "iao_charge_in_the_clean_stack": 0.73}, {"atom": "Si19", "bonds_angstrom": {"Si4": 2.314, "Si25": 2.33, "Si28": 2.372, "Si11": 2.382}, "bond_angles_degrees": [84.9, 108.4, 111.7, 112.1, 118.1, 120.2], "iao_charge": -0.06, "iao_charge_in_the_clean_stack": 0.01}, {"atom": "Si18", "bonds_angstrom": {"H114": 1.685, "Si29": 2.338, "Si13": 2.349, "Ge26": 2.407}, "bond_angles_degrees": [102.2, 103.0, 109.1, 111.0, 113.8, 117.6], "iao_charge": 0.21, "iao_charge_in_the_clean_stack": 0.05}, {"atom": "Si1", "bonds_angstrom": {"O111": 1.627, "O109": 1.628, "Ge9": 2.377, "Si4": 2.486}, "bond_angles_degrees": [103.2, 103.3, 105.5, 109.9, 112.0, 122.0], "iao_charge": 1.09, "iao_charge_in_the_clean_stack": 1.09}, {"atom": "Ge15", "bonds_angstrom": {"Si20": 2.345, "Si7": 2.368, "Ge23": 2.396}, "bond_angles_degrees": [103.9, 115.4, 121.3], "iao_charge": 0.03, "iao_charge_in_the_clean_stack": -0.21}], "distances_across_the_defect_angstrom": {"Si4–Si19": 2.31, "Si4–Si1": 2.49, "Si4–Si18": 3.33, "Si18–Si1": 3.98, "Si19–Si1": 4.15, "Si19–Si18": 4.18}, "new_bonds_angstrom": {"Si1–Si4": 2.49, "Si4–Si19": 2.31, "Si18–H114": 1.68}, "broken_bonds_angstrom": {"Si4–Ge15": 4.08}, "largest_move_of_a_host_atom_angstrom": {"within 5 Å": 3.25, "beyond": 0.32}, "hirshfeld_spins": {"Ge15": -0.18}, "localised_orbitals": [{"eV": -0.17, "spin": "down", "filling": 0.0, "share_on_the_near_atoms": 0.47, "largest_shares": {"Ge15": 0.25, "Ge32": 0.04}}, {"eV": 0.17, "spin": "up", "filling": 0.0, "share_on_the_near_atoms": 0.66, "largest_shares": {"Ge15": 0.35}}, {"eV": 0.63, "spin": "down", "filling": 0.0, "share_on_the_near_atoms": 0.72, "largest_shares": {"Si18": 0.17, "Si4": 0.16, "H114": 0.12, "Si1": 0.04}}], "included_correction_for_periodic_images_eV": -0.35, "near_atoms_angstrom": {"Si4": [-0.42, -0.65, -0.31], "H114": [0.89, 0.24, 0.38], "O110": [0.08, -2.04, -1.05], "Si1": [-1.25, 1.48, -1.3], "Si18": [1.61, 1.31, 1.47], "Si19": [-1.46, -1.53, 1.56], "O109": [0.08, 2.42, -1.33], "O111": [-2.05, 1.52, -2.71], "Ge9": [-2.75, 2.54, 0.21], "Ge26": [0.03, 2.59, 2.75], "Si3": [-0.71, -3.56, -1.12], "Si11": [-2.68, -2.85, 0.0], "Si13": [2.86, 2.69, 0.04], "Si25": [-2.66, -0.14, 2.99], "Si29": [2.78, -0.12, 2.91], "Si28": [0.03, -2.83, 2.86], "Si2": [1.15, 3.69, -1.3], "Ge15": [2.84, -3.02, 0.26], "Ge23": [4.14, -1.37, 1.41], "Si20": [1.41, -4.29, 1.62], "Si7": [4.4, -4.05, -1.2]}}, "change of HSE06's formation energy in a cell of twice the area, eV": 0.21}, {"charge": "+1", "formation_energy_eV": {"HSE06": 2.11, "HISS": 2.24, "r²SCAN": 2.25}, "in_HSE06": {"net_spin_moment_mu_B": 1, "atoms": [{"atom": "Si4", "bonds_angstrom": {"O110": 1.648, "H114": 1.749, "Si19": 2.318, "Si1": 2.47}, "bond_angles_degrees": [87.8, 100.7, 101.1, 116.1, 120.5, 127.5], "iao_charge": 0.69, "iao_charge_in_the_clean_stack": 0.73}, {"atom": "Si19", "bonds_angstrom": {"Si4": 2.318, "Si25": 2.333, "Si28": 2.375, "Si11": 2.385}, "bond_angles_degrees": [85.3, 108.6, 111.8, 112.4, 117.5, 119.7], "iao_charge": -0.06, "iao_charge_in_the_clean_stack": 0.01}, {"atom": "Si18", "bonds_angstrom": {"H114": 1.673, "Si29": 2.339, "Si13": 2.348, "Ge26": 2.408}, "bond_angles_degrees": [102.7, 103.6, 109.5, 110.2, 113.8, 116.8], "iao_charge": 0.2, "iao_charge_in_the_clean_stack": 0.05}, {"atom": "Si1", "bonds_angstrom": {"O109": 1.629, "O111": 1.636, "Ge9": 2.37, "Si4": 2.47}, "bond_angles_degrees": [103.6, 104.8, 106.1, 110.1, 110.8, 120.8], "iao_charge": 1.07, "iao_charge_in_the_clean_stack": 1.09}, {"atom": "Ge15", "bonds_angstrom": {"Si7": 2.364, "Si20": 2.365, "Ge23": 2.427}, "bond_angles_degrees": [100.0, 108.6, 114.7], "iao_charge": -0.12, "iao_charge_in_the_clean_stack": -0.21}], "distances_across_the_defect_angstrom": {"Si4–Si19": 2.32, "Si4–Si1": 2.47, "Si4–Si18": 3.35, "Si18–Si1": 3.96, "Si19–Si1": 4.16, "Si19–Si18": 4.16}, "new_bonds_angstrom": {"Si1–Si4": 2.47, "Si4–Si19": 2.32, "Si18–H114": 1.67}, "broken_bonds_angstrom": {"Si4–Ge15": 3.91}, "largest_move_of_a_host_atom_angstrom": {"within 5 Å": 3.26, "beyond": 0.29}, "hirshfeld_spins": {"Ge15": 0.49}, "hyperfine_couplings_MHz": [{"atom": "Ge15", "isotope": "Ge-73", "isotropic": -101.9, "principal_values": [-152.8, -76.9, -76.1]}, {"atom": "Si7", "isotope": "Si-29", "isotropic": 15.2, "principal_values": [4.2, 19.8, 21.7]}, {"atom": "Ge16", "isotope": "Ge-73", "isotropic": -14.0, "principal_values": [-18.5, -12.1, -11.6]}, {"atom": "Ge32", "isotope": "Ge-73", "isotropic": -11.8, "principal_values": [-17.4, -9.2, -8.8]}], "localised_orbitals": [{"eV": 0.44, "spin": "down", "filling": 0.0, "share_on_the_near_atoms": 0.56, "largest_shares": {"Ge15": 0.3, "O110": 0.05, "Si20": 0.05, "H114": 0.05}}, {"eV": 0.76, "spin": "up", "filling": 0.0, "share_on_the_near_atoms": 0.71, "largest_shares": {"Si4": 0.17, "Si18": 0.16, "H114": 0.13, "Si1": 0.04}}, {"eV": 0.82, "spin": "down", "filling": 0.0, "share_on_the_near_atoms": 0.67, "largest_shares": {"Si4": 0.15, "Si18": 0.14, "H114": 0.1, "Ge15": 0.06}}], "included_correction_for_periodic_images_eV": -0.06, "near_atoms_angstrom": {"Si4": [-0.46, -0.64, -0.34], "H114": [0.86, 0.25, 0.38], "O110": [-0.06, -2.01, -1.16], "Si1": [-1.26, 1.5, -1.29], "Si18": [1.59, 1.3, 1.46], "Si19": [-1.46, -1.53, 1.55], "O109": [0.07, 2.45, -1.34], "O111": [-2.06, 1.54, -2.71], "Ge9": [-2.75, 2.55, 0.22], "Ge26": [0.03, 2.6, 2.75], "Si3": [-0.76, -3.56, -1.13], "Si13": [2.85, 2.7, 0.05], "Si11": [-2.71, -2.87, 0.02], "Ge15": [2.71, -2.88, 0.1], "Si25": [-2.65, -0.14, 2.99], "Si29": [2.79, -0.12, 2.88], "Si28": [0.05, -2.84, 2.84], "Si2": [1.14, 3.71, -1.29], "Ge23": [4.14, -1.42, 1.41], "Si20": [1.47, -4.25, 1.58], "Si7": [4.34, -4.02, -1.17]}}, "change of HSE06's formation energy in a cell of twice the area, eV": 0.09, "higher_forms_without_the_electronic_search": {"r²SCAN": [{"eV_higher": 0.48, "net_spin_moment_mu_B": 1, "new_bonds_angstrom": {"Si4–Si19": 2.45}}, {"eV_higher": 0.83, "net_spin_moment_mu_B": 1, "new_bonds_angstrom": {"Si1–H114": 1.47, "Si4–Si18": 2.39, "Si19–O110": 1.66}, "broken_bonds_angstrom": {"Si3–O110": 3.46, "Si4–H114": 2.87}}, {"eV_higher": 1.09, "net_spin_moment_mu_B": 1, "new_bonds_angstrom": {"Si1–H114": 1.48, "Si4–Si18": 2.5, "Si19–O110": 1.87}, "broken_bonds_angstrom": {"Si4–H114": 2.72}}, {"eV_higher": 2.46, "net_spin_moment_mu_B": 1, "new_bonds_angstrom": {"Si4–O117": 1.89}}]}}, {"charge": "0", "formation_energy_eV": {"HSE06": 1.06, "HISS": 1.32, "r²SCAN": 1.12}, "in_HSE06": {"net_spin_moment_mu_B": 0, "atoms": [{"atom": "Si4", "bonds_angstrom": {"O110": 1.685, "Si19": 2.372, "Si3": 2.431, "Ge15": 2.651}, "bond_angles_degrees": [86.9, 90.6, 106.9, 109.5, 117.3, 134.9], "iao_charge": 0.58, "iao_charge_in_the_clean_stack": 0.73}, {"atom": "Si19", "bonds_angstrom": {"Si28": 2.348, "Si4": 2.372, "Si25": 2.383, "Si11": 2.392}, "bond_angles_degrees": [83.8, 101.5, 105.2, 112.5, 115.1, 137.9], "iao_charge": -0.08, "iao_charge_in_the_clean_stack": 0.01}, {"atom": "Si18", "bonds_angstrom": {"H114": 1.491, "Si29": 2.33, "Si13": 2.348, "Ge26": 2.379}, "bond_angles_degrees": [105.6, 106.1, 109.7, 109.9, 110.1, 115.1], "iao_charge": 0.14, "iao_charge_in_the_clean_stack": 0.05}, {"atom": "Si1", "bonds_angstrom": {"O109": 1.626, "O111": 1.646, "O110": 1.653, "Ge9": 2.421}, "bond_angles_degrees": [97.3, 101.8, 107.5, 109.2, 109.3, 130.4], "iao_charge": 1.46, "iao_charge_in_the_clean_stack": 1.09}, {"atom": "Si3", "bonds_angstrom": {"O113": 1.635, "Si11": 2.354, "Si12": 2.363, "Si4": 2.431}, "bond_angles_degrees": [83.3, 100.4, 109.8, 113.6, 120.4, 129.5], "iao_charge": 0.57, "iao_charge_in_the_clean_stack": 1.07}, {"atom": "O110", "bonds_angstrom": {"Si1": 1.653, "Si4": 1.685}, "bond_angles_degrees": [149.5], "iao_charge": -0.87, "iao_charge_in_the_clean_stack": -0.9}, {"atom": "H114", "bonds_angstrom": {"Si18": 1.491}, "iao_charge": -0.11, "iao_charge_in_the_clean_stack": -0.11}], "distances_across_the_defect_angstrom": {"Si4–Si19": 2.37, "Si4–Si1": 3.22, "Si4–Si18": 3.77, "Si18–Si1": 3.97, "Si19–Si18": 4.13, "Si19–Si1": 4.14}, "new_bonds_angstrom": {"Si1–O110": 1.65, "Si3–Si4": 2.43, "Si4–Si19": 2.37, "Si18–H114": 1.49}, "broken_bonds_angstrom": {"Si3–O110": 3.54, "Si4–H114": 2.34}, "largest_move_of_a_host_atom_angstrom": {"within 5 Å": 3.67, "beyond": 0.58}, "included_correction_for_periodic_images_eV": 0.0, "near_atoms_angstrom": {"H114": [0.68, 0.39, 0.72], "O110": [-0.51, -0.18, -1.35], "Si4": [0.04, -1.51, -0.48], "Si1": [-1.15, 1.35, -1.38], "Si18": [1.55, 1.3, 1.53], "Si19": [-1.32, -1.66, 1.46], "O109": [0.09, 2.4, -1.4], "Ge15": [2.41, -2.58, 0.02], "Ge9": [-2.68, 2.43, 0.16], "O111": [-2.05, 1.54, -2.74], "Si25": [-2.53, -0.19, 2.89], "Ge26": [0.08, 2.64, 2.83], "Si13": [2.82, 2.67, 0.11], "Si3": [-0.84, -3.69, -1.11], "Si11": [-2.76, -2.94, 0.04], "Si29": [2.8, -0.1, 2.92], "Si2": [1.13, 3.67, -1.27], "Si28": [0.04, -2.93, 2.89], "O113": [-0.69, -4.23, -2.64], "Si12": [0.14, 5.41, 0.07]}}, "change of HSE06's formation energy in a cell of twice the area, eV": 0.07, "higher_forms_without_the_electronic_search": {"HSE06": [{"eV_higher": 0.17, "net_spin_moment_mu_B": 0, "new_bonds_angstrom": {"Si1–H114": 1.48, "Si4–Si18": 2.55, "Si4–Si19": 2.38}, "broken_bonds_angstrom": {"Si4–H114": 2.7}}], "r²SCAN": [{"eV_higher": 0.15, "net_spin_moment_mu_B": 0, "new_bonds_angstrom": {"Si1–H114": 1.48, "Si4–Si18": 2.57, "Si4–Si19": 2.38}, "broken_bonds_angstrom": {"Si4–H114": 2.71}}, {"eV_higher": 0.72, "net_spin_moment_mu_B": 0, "new_bonds_angstrom": {"Si4–Si19": 2.41, "Si18–H114": 1.52}, "broken_bonds_angstrom": {"Si4–Ge15": 2.93, "Si4–H114": 2.02}}, {"eV_higher": 1.05, "net_spin_moment_mu_B": 0, "new_bonds_angstrom": {"Si1–Si2": 2.5, "Si1–H114": 1.5, "Si4–Si18": 2.55, "Si4–Si19": 2.38, "Si13–O109": 1.64}, "broken_bonds_angstrom": {"Si1–O109": 3.35, "Si2–Si13": 3.2, "Si4–H114": 2.87}}]}}, {"charge": "−1", "formation_energy_eV": {"HSE06": 2.34, "HISS": 2.88, "r²SCAN": 2.08}, "in_HSE06": {"net_spin_moment_mu_B": 1, "atoms": [{"atom": "Si4", "bonds_angstrom": {"O110": 1.715, "Si19": 2.415, "Si3": 2.459}, "bond_angles_degrees": [82.7, 101.4, 114.7], "iao_charge": 0.41, "iao_charge_in_the_clean_stack": 0.73}, {"atom": "Si19", "bonds_angstrom": {"Si28": 2.349, "Si11": 2.381, "Si25": 2.389, "Si4": 2.415}, "bond_angles_degrees": [85.1, 104.6, 106.6, 110.5, 113.9, 135.1], "iao_charge": -0.09, "iao_charge_in_the_clean_stack": 0.01}, {"atom": "Si18", "bonds_angstrom": {"H114": 1.498, "Si29": 2.335, "Si13": 2.347, "Ge26": 2.38}, "bond_angles_degrees": [106.3, 107.6, 108.4, 109.0, 110.4, 114.8], "iao_charge": 0.13, "iao_charge_in_the_clean_stack": 0.05}, {"atom": "Si1", "bonds_angstrom": {"O110": 1.62, "O109": 1.635, "O111": 1.651, "Ge9": 2.372}, "bond_angles_degrees": [99.2, 104.6, 107.6, 108.7, 110.2, 125.3], "iao_charge": 1.45, "iao_charge_in_the_clean_stack": 1.09}, {"atom": "Si3", "bonds_angstrom": {"O113": 1.653, "Si11": 2.353, "Si12": 2.372, "Si4": 2.459}, "bond_angles_degrees": [84.7, 99.5, 107.8, 119.4, 119.8, 126.7], "iao_charge": 0.53, "iao_charge_in_the_clean_stack": 1.07}, {"atom": "O110", "bonds_angstrom": {"Si1": 1.62, "Si4": 1.715}, "bond_angles_degrees": [147.4], "iao_charge": -0.89, "iao_charge_in_the_clean_stack": -0.9}, {"atom": "Ge15", "bonds_angstrom": {"Si20": 2.412, "Si7": 2.43, "Ge23": 2.475}, "bond_angles_degrees": [90.9, 100.5, 101.5], "iao_charge": -0.23, "iao_charge_in_the_clean_stack": -0.21}, {"atom": "H114", "bonds_angstrom": {"Si18": 1.498}, "iao_charge": -0.1, "iao_charge_in_the_clean_stack": -0.11}], "distances_across_the_defect_angstrom": {"Si4–Si19": 2.42, "Si4–Si1": 3.2, "Si4–Si18": 3.71, "Si19–Si18": 4.05, "Si18–Si1": 4.07, "Si19–Si1": 4.2}, "new_bonds_angstrom": {"Si1–O110": 1.62, "Si3–Si4": 2.46, "Si4–Si19": 2.42, "Si18–H114": 1.5}, "broken_bonds_angstrom": {"Si3–O110": 3.54, "Si4–Ge15": 2.79, "Si4–H114": 2.25}, "largest_move_of_a_host_atom_angstrom": {"within 5 Å": 3.6, "beyond": 0.58}, "hirshfeld_spins": {"Si4": 0.33, "Ge15": 0.1, "Si3": 0.06, "O110": 0.06}, "hyperfine_couplings_MHz": [{"atom": "Si4", "isotope": "Si-29", "isotropic": -847.1, "principal_values": [-898.1, -826.9, -816.3]}, {"atom": "Ge15", "isotope": "Ge-73", "isotropic": -151.7, "principal_values": [-155.6, -149.7, -149.6]}, {"atom": "O110", "isotope": "O-17", "isotropic": -101.9, "principal_values": [-116.3, -94.9, -94.5]}, {"atom": "Si20", "isotope": "Si-29", "isotropic": -55.5, "principal_values": [-60.5, -54.2, -51.8]}], "localised_orbitals": [{"eV": 0.9, "spin": "up", "filling": 1.0, "share_on_the_near_atoms": 0.61, "largest_shares": {"Si4": 0.23, "Ge15": 0.13, "O110": 0.06, "Si20": 0.05}}], "included_correction_for_periodic_images_eV": -0.06, "near_atoms_angstrom": {"H114": [0.7, 0.37, 0.67], "Si4": [0.03, -1.35, -0.62], "O110": [-0.86, -0.1, -1.38], "Si1": [-1.29, 1.46, -1.39], "Si18": [1.55, 1.26, 1.52], "Si19": [-1.25, -1.66, 1.41], "O109": [0.04, 2.41, -1.43], "Ge15": [2.42, -2.66, -0.03], "Ge9": [-2.72, 2.49, 0.19], "Si25": [-2.49, -0.23, 2.86], "Ge26": [0.09, 2.61, 2.83], "Si13": [2.81, 2.65, 0.11], "Si3": [-0.78, -3.63, -1.1], "O111": [-2.17, 1.72, -2.76], "Si11": [-2.72, -2.95, 0.05], "Si2": [1.1, 3.66, -1.26], "Si29": [2.81, -0.14, 2.89], "Si28": [0.09, -2.95, 2.85], "Ge23": [4.07, -1.49, 1.4], "Si20": [1.55, -4.26, 1.54], "O113": [-0.69, -4.22, -2.64], "Si12": [0.15, 5.42, 0.08], "Si7": [4.19, -3.94, -1.09]}}, "change of HSE06's formation energy in a cell of twice the area, eV": 0.11, "higher_forms_without_the_electronic_search": {"HSE06": [{"eV_higher": 0.11, "net_spin_moment_mu_B": 1, "new_bonds_angstrom": {"Si1–H114": 1.48, "Si4–Si19": 2.43}, "broken_bonds_angstrom": {"Si4–H114": 2.52}}], "r²SCAN": [{"eV_higher": 0.1, "net_spin_moment_mu_B": 1, "new_bonds_angstrom": {"Si1–H114": 1.48, "Si4–Si19": 2.43}, "broken_bonds_angstrom": {"Si4–H114": 2.54}}, {"eV_higher": 0.34, "net_spin_moment_mu_B": 1, "new_bonds_angstrom": {"Si1–Si4": 2.45, "Si4–Si19": 2.42}, "broken_bonds_angstrom": {"Si4–Ge15": 3.58}}, {"eV_higher": 0.5, "net_spin_moment_mu_B": 1, "new_bonds_angstrom": {"Si4–Si19": 2.44}}, {"eV_higher": 2.16, "net_spin_moment_mu_B": 1, "new_bonds_angstrom": {"Si1–Si6": 2.5, "Si4–Si19": 2.44}, "broken_bonds_angstrom": {"Si6–Ge9": 3.84}}]}}, {"charge": "−2", "formation_energy_eV": {"HSE06": 3.54, "HISS": 4.43, "r²SCAN": 3.05}, "in_HSE06": {"net_spin_moment_mu_B": 0, "atoms": [{"atom": "Si4", "bonds_angstrom": {"H114": 1.49, "O110": 1.718, "Si1": 2.422, "Si19": 2.433}, "bond_angles_degrees": [90.9, 95.7, 96.0, 107.5, 120.6, 148.0], "iao_charge": 0.52, "iao_charge_in_the_clean_stack": 0.73}, {"atom": "Si19", "bonds_angstrom": {"Si25": 2.377, "Si28": 2.387, "Si11": 2.393, "Si4": 2.433}, "bond_angles_degrees": [94.9, 103.7, 108.8, 109.9, 113.9, 124.8], "iao_charge": -0.06, "iao_charge_in_the_clean_stack": 0.01}, {"atom": "Si18", "bonds_angstrom": {"Si29": 2.382, "Si13": 2.392, "Ge26": 2.414}, "bond_angles_degrees": [99.9, 101.7, 103.0], "iao_charge": -0.14, "iao_charge_in_the_clean_stack": 0.05}, {"atom": "Si1", "bonds_angstrom": {"O109": 1.649, "O111": 1.697, "Ge9": 2.367, "Si4": 2.422}, "bond_angles_degrees": [99.7, 102.7, 103.5, 105.3, 121.4, 121.7], "iao_charge": 0.96, "iao_charge_in_the_clean_stack": 1.09}, {"atom": "Ge15", "bonds_angstrom": {"Si7": 2.382, "Si20": 2.395, "Ge23": 2.466}, "bond_angles_degrees": [92.2, 97.7, 102.4], "iao_charge": -0.34, "iao_charge_in_the_clean_stack": -0.21}], "distances_across_the_defect_angstrom": {"Si4–Si1": 2.42, "Si4–Si19": 2.43, "Si4–Si18": 2.8, "Si18–Si1": 3.53, "Si19–Si18": 3.57, "Si19–Si1": 3.91}, "new_bonds_angstrom": {"Si1–Si4": 2.42, "Si4–Si19": 2.43}, "broken_bonds_angstrom": {"Si4–Ge15": 3.37}, "largest_move_of_a_host_atom_angstrom": {"within 5 Å": 1.78, "beyond": 0.43}, "localised_orbitals": [{"eV": 0.01, "spin": "both", "filling": 1.0, "share_on_the_near_atoms": 0.63, "largest_shares": {"Si18": 0.22, "Si4": 0.06, "Si19": 0.06, "Si11": 0.04}}, {"eV": 0.62, "spin": "both", "filling": 1.0, "share_on_the_near_atoms": 0.49, "largest_shares": {"Ge15": 0.24, "Si7": 0.06, "Ge16": 0.05, "H114": 0.05}}], "included_correction_for_periodic_images_eV": -0.23, "near_atoms_angstrom": {"Si4": [-0.08, -0.57, -0.58], "H114": [1.23, -0.24, -1.22], "Si18": [1.26, 1.08, 1.24], "Si1": [-1.21, 1.47, -1.24], "Si19": [-1.25, -1.46, 1.36], "O110": [-0.33, -2.03, -1.44], "O109": [-0.01, 2.58, -1.46], "Ge15": [2.5, -2.68, -0.1], "Ge9": [-2.72, 2.56, 0.21], "O111": [-2.08, 1.57, -2.69], "Ge26": [0.12, 2.6, 2.72], "Si13": [2.73, 2.6, 0.14], "Si3": [-0.83, -3.57, -1.14], "Si25": [-2.53, -0.16, 2.89], "Si29": [2.71, -0.06, 2.75], "Si11": [-2.71, -2.87, 0.08], "Si28": [0.1, -2.83, 2.77], "Si2": [1.14, 3.74, -1.26], "Ge23": [4.07, -1.48, 1.38], "Si20": [1.6, -4.18, 1.54], "Si7": [4.26, -3.97, -1.06]}}, "change of HSE06's formation energy in a cell of twice the area, eV": 0.08, "higher_forms_without_the_electronic_search": {"r²SCAN": [{"eV_higher": 1.57, "net_spin_moment_mu_B": 0, "new_bonds_angstrom": {"Si1–Si6": 2.46, "Si4–Si19": 2.43}, "broken_bonds_angstrom": {"Si6–Ge9": 3.86}}]}}], "charges_tried_and_not_held": {"TASK": {"+2": "a hole lay in the stack's own filled states, wholly or in part"}, "r²SCAN": {"+4": "a hole lay in the stack's own filled states, wholly or in part", "+3": "a hole lay in the stack's own filled states, wholly or in part", "−3": "the charge or a change of bonds went elsewhere in the stack", "−4": "the charge or a change of bonds went elsewhere in the stack"}}, "agreement_of_the_functionals": {"formation_energies_of_one_sign": "5 of 5"}, "run_times": ["r²SCAN relaxation in our DFT code, 40 runs (288 to 289 atoms): 197 to 3,356 s each on 16 vCPUs (AMD EPYC, Intel Xeon, Intel Xeon 6975P-C).", "search of the defect's forms with the learned potential PET-MAD, 2 runs (288 atoms): 510 to 539 s each on 16 vCPUs (AMD EPYC, Intel Xeon).", "r²SCAN single point with a search for lower states in our DFT code, 5 runs (288 to 289 atoms): 218 to 900 s each on 32 vCPUs (AMD EPYC).", "r²SCAN rough single points on the proposed forms in our DFT code, 8 runs (288 atoms): 85 to 403 s each on 16 vCPUs (AMD EPYC, Intel Xeon).", "r²SCAN relaxation in our DFT code, 25 runs (288 atoms): 277 to 1,821 s each on 32 vCPUs (AMD EPYC, Intel Xeon).", "relaxations with a learned potential, and not DFT, 8 runs (288 atoms): 8 to 20 s each on one shared H100.", "r²SCAN single point with a search for lower states in our DFT code, 3 runs (288 atoms): 20 to 21 s each on one H100.", "HSE06 relaxation in our DFT code (289 atoms): 642 s on 32 vCPUs (AMD EPYC).", "HSE06 single point with a search for lower states in our DFT code (289 atoms): 87 s on one H200.", "HSE06 relaxation in our DFT code, 13 runs (288 to 578 atoms): 25 to 174 s each on one H100.", "HSE06 single point with a search for lower states in our DFT code, 9 runs (288 atoms): 66 to 223 s each on one H100.", "HISS single point with a search for lower states in our DFT code, 6 runs (288 to 289 atoms): 95 to 158 s each on one H100.", "TASK single point with a search for lower states in our DFT code, 5 runs (288 atoms): 21 to 39 s each on one H100.", "TASK single point with a search for lower states in our DFT code (289 atoms): 222 s on 32 vCPUs (AMD EPYC).", "r²SCAN relaxation in our DFT code (289 atoms): 22 s on one H100."]}